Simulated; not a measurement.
{"formula": "Ru2MnSi", "space_group": "Fm-3m", "property": "orbital make-up of the electronic states", "method": {"name": "r²SCAN, with Löwdin's projections of the states", "program": "our DFT code", "known_error": "In our tests on 61 crystals, our DFT code and VASP agreed within 0.05 eV on a centre and 1 point on a share nine times in ten, but another choice of orbitals often changes a share by 10 to 60% of itself, and typically moves a centre by 0.1 eV, or by 0.3 for an early metal's d and 0.7 for a metal's p."}, "notes": ["Our DFT code projects the states on free atoms' orbitals, made orthogonal by Löwdin's method, and our own script averages over energy, so counts and shares are approximate.", "A shell's centre is the mean energy of the middle 80% of its filled states, over all its element's atoms, and its marks are the means around their 10% and 90% points. Its count includes its share of the bonds, so a formally empty shell has one too.", "Energies are from the Fermi level, and states are counted down to −12 eV, or −17 for Si 3p. A shell may have gaps between its marks, so its centre is a mean and needn't be a level. Weight in a distant band can pull a mark far out, and the centre too.", "Densities of states are of both spins, and are converged to about 5%, except beside narrow peaks and in dips. Those at the Fermi level are averaged over about 0.1 eV, so beside a steep edge they take in its tail.", "The rest of the states lies in shells that aren't named, such as most elements' outer s, or in no orbital, as between the atoms. Most metals' empty p shells aren't projected on, so their neighbours' counts and shares take in part of that weight.", "The remaining notes are on the crystal's structure and ground state.", "r²SCAN can give a metal moments that are too large, or that the real one lacks, and can choose the wrong order."], "caution": "The crystal's structure or ground state is in some doubt; see the notes after the results.", "values": {"filled_shells": {"Ru 4d": {"electrons_per_atom": 7.5, "centre_eV": -3.06, "lower_mark_eV": -5.7, "upper_mark_eV": -1.0}, "Mn 3d": {"electrons_per_atom": 5.6, "centre_eV": -3.0, "lower_mark_eV": -5.3, "upper_mark_eV": -1.3}, "Si 3p": {"electrons_per_atom": 2.8, "centre_eV": -4.76, "lower_mark_eV": -6.7, "upper_mark_eV": -1.8}}, "states_at_the_fermi_level_per_eV_per_atom": 0.49, "mean_states_per_eV_per_atom_in_ranges_from_the_fermi_level": {"−1.5 to 0 eV": 0.57, "−0.3 to 0 eV": 0.47, "0 to 0.3 eV": 0.45, "0 to 1.5 eV": 0.45}, "shares_at_the_fermi_level_percent": {"Ru 4d": 64, "Mn 3d": 27, "Si 3p": 4, "the rest": 5}, "states_at_the_fermi_level_per_eV_per_atom_of_its_element": {"Ru 4d": 0.62, "Mn 3d": 0.53, "Si 3p": 0.074}}, "structure": {"cell": {"a": 5.883}, "sites": [["Ru", "8c", 0.25, 0.25, 0.25], ["Mn", "4a", 0, 0, 0], ["Si", "4b", 0.5, 0.5, 0.5]], "relaxed_in": "r²SCAN", "starting_structure": "a calculated one from the Materials Cloud three-dimensional crystals database, as copied in the data set Massive Atomic Diversity"}, "ground_state": {"method": "r²SCAN", "program": "our DFT code", "energy_above_hull_meV_per_atom": 0, "magnetic_order": "antiferromagnetic"}, "notes_on_the_results": {"notes": ["Within 1.5 eV of the Fermi level the density of states, per eV and atom and averaged over about 0.1 eV, is highest (1.19) at the lower end of that range. Within 1.5 eV of the Fermi level it is lowest (0.32) at +0.95 eV.", "The remaining notes are on the crystal's structure and ground state.", "In its magnetic order, a distortion shifts atoms by up to 0.01 Å, which is averaged out in the structure that is given."]}, "run_times": {"this_property": ["Our DFT code, r²SCAN single point with density of states (8 atoms, 10×10×10 k-mesh, 19×19×19 k-mesh for the density of states, spin-polarised): 43 s on 16 vCPUs (AMD EPYC)."]}}